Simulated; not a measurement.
{"formula": "NiP2", "space_group": "C2/c", "property": "the gap's shift by zero-point motion and by warming, and its slope", "method": {"name": "the gap with temperature, starting from the crystal as relaxed in r²SCAN", "program": "VASP 6.6.1; our DFT code; the learned potential PET-OMAD; the learned potential PET-MAD", "settings": {"functional": "r2SCAN"}, "run_in": "r²SCAN", "by_quantity": ["band gap: r²SCAN's gap plus its shift to 300 K, by r²SCAN's harmonic phonons, and in part a learned potential's expansion of a structure that it relaxed and DFT didn't", "slope of the gap with temperature, zero-point shift of the gap: r²SCAN's harmonic phonons, and in part a learned potential's expansion of a structure that it relaxed and DFT didn't"], "in_general": "Second-order perturbation theory (Allen, Heine and Cardona, non-adiabatic) shifts the ground state's band edges by PBEsol's or r²SCAN's harmonic phonons, corrected for long polar waves. Thermal expansion comes from a learned potential, which relaxes the crystal itself, and its effect from the ground state's method. Anharmonicity, spin–orbit coupling and excitons are omitted. PBE's zero-point shifts mostly lie within 25% of measured ones (Miglio and others, 2020), and slopes are usually too gentle. A run that names no functional takes r²SCAN where the tool allows that for the crystal, and otherwise PBEsol. In our tests on 15 crystals, r²SCAN's zero-point shifts were 40% over measured ones at the median. PBEsol's shifts are ABINIT's or Quantum ESPRESSO 7.5's, with our own pseudopotentials. r²SCAN's are VASP's, from displaced supercells. Our scripts join the sums and work out α, the expansion, supercells' force constants and, outside ABINIT, the longest waves."}, "structure": {"cell": {"a": 6.472, "b": 5.574, "c": 5.596, "beta": 119.16}, "sites": [["Ni", "4c", 0.25, 0.25, 0], ["P", "8f", 0.1953, 0.115, 0.3332]], "relaxed_in": "r²SCAN", "starting_structure": "a measured one from the Crystallography Open Database"}, "values": {"zero-point_shift_of_the_gap_with_r²SCAN's_phonons_in_meV": -27, "shift_of_the_gap_at_300_K_from_the_static_crystal's_with_r²SCAN's_phonons_in_meV": -29, "change_of_the_gap_with_temperature_near_300_K_with_r²SCAN's_phonons_in_meV/K": -0.038, "change_of_the_gap_with_temperature_near_300_K_at_a_fixed_lattice_with_r²SCAN's_phonons_in_meV/K": -0.072, "zero-point_shift_of_the_gap_at_a_fixed_lattice_with_r²SCAN's_phonons_in_meV": -27, "shift_of_the_gap_at_300_K_at_a_fixed_lattice_with_r²SCAN's_phonons_in_meV": -38, "band_gap_at_300_K_with_r²SCAN's_phonons_in_eV": 0.46, "Fröhlich_coupling_α_of_the_more_strongly_coupled_carrier_with_r²SCAN's_phonons": 0.1}, "notes_on_the_results": {"notes": ["The gap with temperature, by the non-adiabatic theory of Allen, Heine and Cardona in VASP, with r²SCAN's electrons and harmonic phonons in the ground state's own cell. Between the ground state's band edges this calculation has a gap of 0.51 eV.", "At a fixed lattice, zero-point motion moves the valence edge (at a point near k = (0.45, 0.22, −0.44)) by +14 meV and the conduction edge (at a point near k = (0.5, 0, −0.62)) by −14, and so the gap by −27. At 300 K these are +18, −19 and −38 meV.", "For comparison, the long-range field of polar phonons alone would bind a hole by 4 meV (α = 0.11, with ⟨√m⟩² = 0.91 electron masses), and an electron by 2 meV (α = 0.053, with ⟨√m⟩² = 0.24 electron masses). That is Fröhlich's αħω, with ε∞ = 21.8, ε₀ = 24.0 and a mean polar phonon of 36 meV. The Born charges and ε∞ are by perturbation theory in our DFT code, with r²SCAN.", "The phonons' mean energy is 38 meV. The atoms' root mean square displacements along one axis at 0 and 300 K are, in pm: P 4.4 and 6.9; Ni 4.1 and 7.4.", "The thermal expansion is by the quasi-harmonic approximation to first order, in the learned potential PET-OMAD, on a structure that the potential relaxed and DFT didn't. Put on the ground state's own cell, it changes the volume by +0.44% at 0 K and +0.56% at 300 K, by which temperature it has changed a by −0.42%, b by +0.32% and c by +0.39%. In r²SCAN that moves the gap by 0 and +8 meV, with a slope of +0.033 meV/K near 300 K. A second learned potential, PET-MAD, gives its own expansion, likewise of a structure that it relaxed, by which the gap in r²SCAN moves by −7 and −15 meV, with a slope of −0.040 meV/K. Such potentials' expansions are typically 10 to 20% off measurement, and they often err on which axis expands more.", "In all, the gap lies −27 meV from the static crystal's at 0 K, and −29 meV at 300 K. Near 300 K it changes by −0.038 meV/K: −0.072 by vibrations and +0.033 by expansion. With r²SCAN's static gap of 0.49 eV, that leaves 0.46 eV at 300 K.", "The phonons were calculated in one supercell, of 96 atoms and with one wave vector for its electrons, and interpolated to a mesh of 24×24×20, with a correction for longer polar waves. Halving that mesh moves the shifts at 0 and 300 K by 1 and 0 meV, and the slope by 0.00 meV/K. The valence edge's shift was taken 0.06 Å⁻¹ from it, at the nearest point that the sums' meshes hold, which makes it less sure. The conduction edge's shift was taken 0.03 Å⁻¹ from it, at the nearest point that the sums' meshes hold, which makes it less sure."], "on_the_method": {"caveats": ["A second learned potential, PET-MAD, gives its own expansion, likewise of a structure that it relaxed, by which the gap in r²SCAN moves by −7 and −15 meV, with a slope of −0.040 meV/K. Such potentials' expansions are typically 10 to 20% off measurement, and they often err on which axis expands more."]}}, "run_times": {"this_calculation": ["Our DFT code, r²SCAN DFPT permittivity and Born charges with their ground state (6 atoms, 441 k-points, 441-point k-mesh for the density and further k-points of its own for the field's response): 25 s on 16 vCPUs (AMD EPYC).", "The learned potential PET-OMAD, relaxation, and quasi-harmonic phonons in supercells (6-atom unit cell): 51 s on 4 vCPUs (AMD EPYC).", "Our DFT code, r²SCAN single point, 7 runs (6 atoms, 441 k-points): 9 to 10 s each on 4 vCPUs (Intel Xeon), summing to 69 s.", "Our DFT code, r²SCAN single point with band energies, 11 runs (6 atoms, 240 k-points): from 5 s (bands at 1 k-point) to 10 s (bands at 96 k-points) on 4 vCPUs (Intel Xeon), summing to 92 s.", "The learned potential PET-MAD, relaxation, and quasi-harmonic phonons in supercells (6-atom unit cell): 70 s on 4 vCPUs (AMD EPYC)."]}}